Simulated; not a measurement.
{"formula": "K4Nb2S11", "space_group": "Pca2_1", "property": "the band gap in LAK, TASK, mTASK or HLE17, semilocal stand-ins for a hybrid", "method": {"name": "a meta-GGA made for gaps, starting from the crystal as relaxed in r²SCAN+rVV10", "program": "VASP 6.6.1", "settings": {"functional": "mTASK"}, "run_in": "mTASK", "in_general": "Each meta-GGA is self-consistent on the ground state's structure and magnetic order, without spin–orbit coupling. Against measured gaps, our mean signed errors for s–p semiconductors and for insulators over 4.5 eV were: TASK +0.1 and −0.5 eV, mTASK +0.4 and +0.5, LAK −0.2 and −2.4, HLE17 −0.3 and −1.7, and r²SCAN −0.6 and −2.5. All were low for oxides with empty d shells, and TASK averaged −0.7 in oxides and fluorides. VASP gives the levels, and our own scripts find the band edges. Any check in GPAW calls Libxc through a wrapper of our own for LAK and HLE17, and makes some of its PAW files afresh."}, "values": {"band_gap_in_mTASK_in_eV": 2.21, "excess_of_the_least_direct_gap_over_the_band_gap_in_mTASK_in_eV": 0}, "structure": {"cell": {"a": 13.093, "b": 7.417, "c": 17.83}, "sites": [["K", "4a", 0.038, 0.2102, 0], ["K", "4a", 0.0853, 0.1824, 0.2973], ["K", "4a", 0.2121, 0.8024, 0.1504], ["K", "4a", 0.226, 0.6494, 0.8983], ["Nb", "4a", 0.0635, 0.259, 0.7453], ["Nb", "4a", 0.1211, 0.2046, 0.5562], ["S", "4a", 0.0192, 0.4737, 0.6432], ["S", "4a", 0.0221, 0.0237, 0.6498], ["S", "4a", 0.0478, 0.7609, 1.0016], ["S", "4a", 0.0608, 0.4025, 0.4502], ["S", "4a", 0.0836, 0.7463, 0.309], ["S", "4a", 0.1023, 0.5817, 0.7313], ["S", "4a", 0.1636, 0.0113, 0.8003], ["S", "4a", 0.184, 0.2559, 0.8538], ["S", "4a", 0.1904, 0.9745, 0.493], ["S", "4a", 0.2355, 0.415, 0.0725], ["S", "4a", 0.2473, 0.2347, 0.6604]], "relaxed_in": "r²SCAN+rVV10", "starting_structure": "a measured one from the Crystallography Open Database"}, "notes_on_the_results": {"notes": ["Band gap in mTASK, by VASP, on the structure that r²SCAN+rVV10 gave: 2.21 eV, direct, at the zone-boundary point k = (0, 0.5, 0). Here k is in the reciprocal axes of the conventional cell.", "Band gap in r²SCAN+rVV10 itself, by our DFT code in the ground state: 1.62 eV, direct, at the zone-boundary point k = (0, 0.5, 0)."]}, "run_times": {"this_calculation": ["VASP, mTASK ground state and band-edge search (68 atoms, 6 k-points): 3.2 h on 16 vCPUs (AMD EPYC)."]}}